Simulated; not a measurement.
{"formula": "CsPr(CO3)2", "space_group": "P-1", "property": "electric field gradients and quadrupole couplings", "method": {"name": "r²SCAN", "program": "our DFT code", "known_error": "In our tests on 74 crystals, 83 quadrupole couplings of various elements lay typically 10% from the measured ones, and within 25% four times in five, though small ones can be far off."}, "notes": ["The gradients are for atoms at rest. Vzz is the tensor's principal value of largest size. A coupling is the size of eQVzz/h, for the isotope's tabulated quadrupole moment Q (Stone, IAEA, INDC(NDS)-0833, 2021). A site's number counts its element's sites in the structure's order.", "Any hyperfine field from the 4f moments of Pr is left out.", "The remaining notes are on the crystal's structure and ground state.", "Pr is calculated as trivalent, with its 4f electrons held in the core, so their moment and levels are left out. Its PAW file is pslibrary's, regenerated with an added f projector that was set by agreement with VASP.", "Pr's filled 4f level can really lie above the anions' bands, and narrow the gap greatly.", "The gap in r²SCAN is usually too narrow, unless a real 4f level lies inside it."], "caution": "Some of these results are doubtful; see the notes after them.", "values": {"sites": {"Cs1": {"Vzz_1e21_V_per_m2": -6.53, "asymmetry": 0.25, "isotope": "133Cs", "quadrupole_coupling_size_MHz": 0.542, "highest_NQR_line_MHz": 0.115}, "Cs2": {"Vzz_1e21_V_per_m2": -3.57, "asymmetry": 0.45, "isotope": "133Cs", "quadrupole_coupling_size_MHz": 0.296, "highest_NQR_line_MHz": 0.062}, "Pr1": {"Vzz_1e21_V_per_m2": null}, "Pr2": {"Vzz_1e21_V_per_m2": null}, "C1": {"Vzz_1e21_V_per_m2": 2.91, "asymmetry": 0.2}, "C2": {"Vzz_1e21_V_per_m2": 2.87, "asymmetry": 0.28}, "C3": {"Vzz_1e21_V_per_m2": 2.9, "asymmetry": 0.16}, "C4": {"Vzz_1e21_V_per_m2": 2.9, "asymmetry": 0.2}, "O1": {"Vzz_1e21_V_per_m2": 12.1, "asymmetry": 0.72, "Vzz_axis": "towards a neighbouring C", "isotope": "17O", "quadrupole_coupling_size_MHz": 7.46, "highest_NQR_line_MHz": 2.07}, "O2": {"Vzz_1e21_V_per_m2": 12.0, "asymmetry": 0.72, "Vzz_axis": "towards a neighbouring C", "isotope": "17O", "quadrupole_coupling_size_MHz": 7.45, "highest_NQR_line_MHz": 2.06}, "O3": {"Vzz_1e21_V_per_m2": -12.1, "asymmetry": 0.98, "isotope": "17O", "quadrupole_coupling_size_MHz": 7.5, "highest_NQR_line_MHz": 1.99}, "O4": {"Vzz_1e21_V_per_m2": -11.4, "asymmetry": 0.98, "isotope": "17O", "quadrupole_coupling_size_MHz": 7.08, "highest_NQR_line_MHz": 1.88}, "O5": {"Vzz_1e21_V_per_m2": -11.8, "asymmetry": 0.95, "Vzz_axis": "at 88° to its shortest bond (to C)", "isotope": "17O", "quadrupole_coupling_size_MHz": 7.33, "highest_NQR_line_MHz": 1.96}, "O6": {"Vzz_1e21_V_per_m2": -11.5, "asymmetry": 0.98, "isotope": "17O", "quadrupole_coupling_size_MHz": 7.11, "highest_NQR_line_MHz": 1.89}, "O7": {"Vzz_1e21_V_per_m2": 11.0, "asymmetry": 0.6, "Vzz_axis": "towards a neighbouring C", "isotope": "17O", "quadrupole_coupling_size_MHz": 6.83, "highest_NQR_line_MHz": 1.93}, "O8": {"Vzz_1e21_V_per_m2": 12.0, "asymmetry": 0.57, "Vzz_axis": "towards a neighbouring C", "isotope": "17O", "quadrupole_coupling_size_MHz": 7.44, "highest_NQR_line_MHz": 2.11}, "O9": {"Vzz_1e21_V_per_m2": 11.1, "asymmetry": 1.0, "isotope": "17O", "quadrupole_coupling_size_MHz": 6.87, "highest_NQR_line_MHz": 1.82}, "O10": {"Vzz_1e21_V_per_m2": -11.0, "asymmetry": 0.97, "isotope": "17O", "quadrupole_coupling_size_MHz": 6.82, "highest_NQR_line_MHz": 1.81}, "O11": {"Vzz_1e21_V_per_m2": -12.6, "asymmetry": 0.9, "Vzz_axis": "at 89° to its shortest bond (to C)", "isotope": "17O", "quadrupole_coupling_size_MHz": 7.77, "highest_NQR_line_MHz": 2.09}, "O12": {"Vzz_1e21_V_per_m2": 11.7, "asymmetry": 0.74, "Vzz_axis": "towards a neighbouring C", "isotope": "17O", "quadrupole_coupling_size_MHz": 7.22, "highest_NQR_line_MHz": 1.99}}}, "structure": {"cell": {"a": 8.602, "b": 8.902, "c": 8.972, "alpha": 98.48, "beta": 96.2, "gamma": 115.22}, "sites": [["Cs", "2i", 0.2393, 0.1888, 0.0296], ["Cs", "2i", 0.2416, 0.029, 0.5356], ["Pr", "2i", 0.2443, 0.7146, 0.039], ["Pr", "2i", 0.2609, 0.5209, 0.548], ["C", "2i", 0.004, 0.7279, 0.7115], ["C", "2i", 0.0247, 0.2887, 0.7897], ["C", "2i", 0.4178, 0.6011, 0.2663], ["C", "2i", 0.4555, 0.8591, 0.7557], ["O", "2i", 0.0457, 0.6307, 0.6181], ["O", "2i", 0.0631, 0.421, 0.898], ["O", "2i", 0.0946, 0.8037, 0.8465], ["O", "2i", 0.105, 0.8505, 0.2025], ["O", "2i", 0.1132, 0.2968, 0.6843], ["O", "2i", 0.1321, 0.2553, 0.3379], ["O", "2i", 0.2775, 0.6153, 0.2892], ["O", "2i", 0.3965, 0.7258, 0.8174], ["O", "2i", 0.4438, 0.8313, 0.6098], ["O", "2i", 0.4702, 0.626, 0.1406], ["O", "2i", 0.4783, 0.9917, 0.1617], ["O", "2i", 0.4968, 0.5624, 0.3736]], "relaxed_in": "r²SCAN", "starting_structure": "a measured one from the Crystallography Open Database"}, "ground_state": {"method": "r²SCAN", "program": "our DFT code", "energy_above_hull_meV_per_atom": 0, "magnetic_order_without_4f_moments": "none"}, "notes_on_the_results": {"notes": ["In 10²¹ V/m², Vzz comes out as +6.0 (asymmetry 0.23) at Pr1 and −8.47 (asymmetry 0.80) at Pr2. That isn't given as a value, since the 4f electrons are frozen as a round shell, which leaves out their own gradient.", "By Löwdin's projections, O1's p orbital along the axis of Vzz holds 1.42 electrons, and the two across it 1.73 each on average; O11's p orbital along the axis of Vzz holds 1.82 electrons, and the two across it 1.53 each on average; O3's p orbital along the axis of Vzz holds 1.80 electrons, and the two across it 1.53 each on average. These counts move charge from anions to cations, so they compare only between sites with like neighbours, and to about 0.03 electron. In our tests such counts followed large changes of a gradient, but not always those of about 10%.", "Where the asymmetry is near 1, Vzz's sign and axis say little."]}, "run_times": {"this_property": ["Our DFT code, r²SCAN single point with electric field gradients (40 atoms, 80 k-points): 32 s on 16 vCPUs (AMD EPYC).", "Our DFT code, r²SCAN single point (40 atoms, 80 k-points): 36 s on 16 vCPUs (AMD EPYC).", "Together these used 18 vCPU-minutes."]}}